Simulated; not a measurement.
{"formula": "Ti2VGa2", "space_group": "P4/mbm", "property": "plasma frequency and Fermi velocity", "method": {"name": "r²SCAN", "program": "The DFT code and BoltzTraP2 26.3.1", "known_error": "In our tests on 28 metals, its plasma frequencies missed the measured ones by 13% in the median and were mostly too high, most of all in the magnets Fe and FeSn, at 1.7 and 2.6 times the measured."}, "notes": ["BoltzTraP2 interpolated the bands from 448 irreducible k-points. The sums over the Fermi surface are at 300 K, without spin–orbit coupling. The plasma frequency is Drude's, unscreened. All electrons are taken to have one mean free path λ, which isn't calculated. Correlations that make electrons heavier are left out.", "These are the figures of the magnetic order that is given, and can change much with that order.", "The remaining notes are on the crystal's structure and ground state.", "r²SCAN can give a metal moments that are too large, or that the real one lacks, and can choose the wrong order."], "structure": {"cell": {"a": 6.778, "c": 3.457}, "sites": [["Ti", "4g", 0.1736, 0.6736, 0], ["V", "2b", 0, 0, 0.5], ["Ga", "4h", 0.3713, 0.8713, 0.5]], "relaxed_in": "r²SCAN", "starting_structure": "a calculated one from the Alexandria database"}, "values": {"plasma_frequency_eV": 1.93, "rms_fermi_velocity_1e5_m_per_s": 2.27, "resistivity_times_mean_free_path_1e-16_ohm_m2": 32.8, "lowest_plasma_frequency_eV": 1.6, "highest_plasma_frequency_eV": 2.07, "resistivity_times_mean_free_path_along_best_axis_1e-16_ohm_m2": 28.7, "resistivity_times_mean_free_path_along_worst_axis_1e-16_ohm_m2": 45.4}, "ground_state": {"method": "r²SCAN", "program": "dft", "energy_above_hull_meV_per_atom": 31, "magnetic_order": "antiferromagnetic"}, "notes_on_the_results": {"notes": ["The plasma frequency is 2.07 eV in the ab plane and 1.60 along c, with a root mean square of 1.93. On their own k-mesh, these sums have 0.44 states per eV and atom at the Fermi level.", "The resistivity times λ is 28.7 × 10⁻¹⁶ Ω m² in the ab plane and 45.4 along c, with a harmonic mean of 32.8."]}, "run_times": {"this_property": ["r²SCAN single point with band energies, 7 runs (20 atoms, 288 k-points, spin-polarised): from 27 s (bands at 75 k-points) to 1.9 min (bands at 448 k-points) on 16 vCPUs, summing to 7.0 min.", "BoltzTraP2, band interpolation and Boltzmann transport, 4 runs (20 atoms, 22 bands): from 4 s (36 irreducible k-points) to 7 s (448 irreducible k-points) on 4 vCPUs (AMD EPYC), summing to 21 s.", "Together these used 1.9 vCPU-hours."]}}